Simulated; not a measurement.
{"formula": "Y9In3N2", "space_group": "P-3m1", "property": "surface energy and work function", "of": {"face": "(0 0 0 1)", "termination": "Y3In, with N at 1.41 Å, Y3In at 2.77 Å and N at 4.14 Å beneath it as cut"}, "method": {"name": "r²SCAN on a slab", "program": "dft", "known_error": "In our r²SCAN tests on four faces of Fe and Ni, work functions were 0.25 to 1.0 eV too low, and Fe's mean surface energy matched measurement; other magnets' are untested."}, "notes": ["The slab was started in the crystal's magnetic order, and no other was tried at the face.", "The surface stress is rough: in our test on one face of a metal, it went from 0.8 to 1.9 N/m with the mesh and the thickness.", "The cut breaks 14.8 Y–In (3.43 Å) and 14.8 Y–Y (3.51 Å) bonds per nm², for the two new faces together.", "The slab is bare and stoichiometric. A learned potential (PET-OMat) chose its cut and starting positions, from which r²SCAN relaxed it. A reconstruction may have been missed, and no other thickness was tried."], "caution": "The crystal's structure or ground state is in some doubt; see the notes after the results.", "structure": {"cell": {"a": 6.844, "c": 8.401}, "sites": [["Y", "3e", 0.5, 0, 0], ["Y", "6i", 0.1703, 0.8297, 0.3287], ["In", "1a", 0, 0, 0], ["In", "2d", "1/3", "2/3", 0.6653], ["N", "2d", "1/3", "2/3", 0.1629]], "relaxed_in": "r²SCAN", "starting_structure": "a calculated one from the Alexandria database", "slab": {"atoms": 28, "thickness_A": 16.8, "surface_cell": {"a": 6.84, "b": 6.84, "gamma": 120.0}}}, "values": {"surface_energy_J_per_m2": 0.99, "work_function_eV": 3.57, "tensile_surface_stress_averaged_over_directions_N_per_m": 1.2, "outer_atoms_move_out_from_slab_middle_A": {"Y": 0.04, "In": -0.09}}, "ground_state": {"method": "r²SCAN", "program": "dft", "energy_above_hull_meV_per_atom": 41, "magnetic_order": "ferromagnetic", "kind_of_order_is_decided_in_this_method": false}, "notes_on_the_results": {"notes": ["The remaining notes are on the crystal's structure and ground state.", "The magnetic order is undecided, since a rougher run with opposed spins, which are slight within the atomic spheres, ended near or below parallel spins and wasn't followed up. DFT often gives a metal weak moments that the real one lacks, so this one's may not be real."]}, "run_times": {"this_property": ["The learned potential PET-OMat, first guess at the structure, which DFT may not use (14 atoms): 11 s on 4 vCPUs (Intel Xeon).", "The learned potential PET-OMat, screening and relaxations of candidate slabs, 3 runs (at most 96 atoms): from 34 s (1 face) to 2.2 min (13 faces) on 16 vCPUs, summing to 4.1 min.", "r²SCAN relaxation in a fixed cell, 4 runs (spin-polarised, cell with vacuum, 5 steps): from 48 s (28 atoms, 36 k-points) to 7.5 min (42 atoms, 36 k-points) on 16 vCPUs (AMD EPYC), summing to 16 min.", "r²SCAN single point, 8 runs (spin-polarised): from 30 s (14 atoms, 8×8×8 k-mesh) to 9.8 min (42 atoms, 64 k-points, cell with vacuum) on 16 vCPUs, summing to 32 min.", "Together these used 14 vCPU-hours.", "These runs were for 4 cuts of its faces together."]}}